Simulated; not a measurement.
{"formula": "Mg2Ni", "space_group": "P6_222", "property": "phonon-limited electrical resistivity", "method": {"name": "Harmonic phonons and their coupling to the electrons by linear response in r²SCAN, without spin–orbit coupling, and then the Boltzmann equation, whose result our own script scales to the converged plasma energy", "program": "dft", "known_error": "In our tests it gave 0.35 to 1.6 times the measured resistivities of 37 compounds, and typically 0.85 times."}, "notes": ["The mesh of phonons stands for a supercell 13 Å wide. The electrons' smearing of 0.4 eV, with which the phonons were calculated, can hide a weak charge-density wave. For the sums over the Fermi surface, the phonons and their coupling were interpolated onto a much denser mesh.", "The resistivity that is given without an axis is the inverse of the conductivity's mean over directions, the mean free path is a mean too, and the plasma energy a root mean square.", "In our tests on 20 superconductors, λ in r²SCAN was typically 1.5 times the value inferred from experiment."], "caution": "Some of these results are doubtful; see the notes after them.", "values": {"resistivity_300K_microohm_cm": 19, "resistivity_by_axis_300K_microohm_cm": {"a": 24, "c": 14}, "resistivity_rise_300K_percent_per_K": 0.36, "resistivity_77K_microohm_cm": 3.2, "resistivity_of_8nm_wire_along_best_of_three_axes_300K_microohm_cm": 28, "current_weighted_mean_free_path_300K_nm": 8.3, "drude_lifetime_300K_fs": 15, "electronic_thermal_conductivity_by_wiedemann_franz_300K_W_per_m_K": 38, "plasma_energy_eV": 4.1, "plasma_energy_by_axis_eV": {"a": 3.8, "c": 4.8}, "root_mean_square_fermi_speed_1e6_m_per_s": 0.49, "states_of_both_spins_at_fermi_level_per_eV_per_atom": 0.47, "electron_phonon_coupling_lambda": 0.27, "transport_electron_phonon_coupling": 0.28, "phonon_energy_below_which_half_of_the_transport_coupling_lies_meV": 14, "phonon_energy_below_which_half_of_the_resistivity_at_77K_lies_meV": 12}, "structure": {"cell": {"a": 5.152, "c": 13.095}, "sites": [["Mg", "6f", 0.5, 0, 0.1157], ["Mg", "6i", 0.1644, 0.3288, 0], ["Ni", "3b", 0, 0, 0.5], ["Ni", "3d", 0.5, 0, 0.5]], "relaxed_in": "r²SCAN", "starting_structure": "a measured one from the Crystallography Open Database"}, "ground_state": {"method": "r²SCAN", "program": "dft", "energy_above_hull_meV_per_atom": 0, "magnetic_order": "none"}, "notes_on_the_results": {"notes": ["In μΩ cm, the resistivity is 1207 times the transport coupling, λ_tr, over the square of the plasma energy in eV, times 0.96 for how fully 300 K excites the phonons, and times 1.03 for the rest: the current favours the states that scatter least, and the bands change within kT of the Fermi level. The rise with temperature and the value at 77 K are by Ziman's formula, which at 77 K lay 10 to 80% above the full Boltzmann equation in our tests.", "The wire is a square one along c, the best of three directions at right angles, whose walls scatter every electron diffusely. Wires in other directions may differ: in our two tests on cubic metals, they gave up to 7% more in NiAl, and about twice as much in ReO₃.", "The mean free path isn't scaled to the converged plasma energy, and its convergence with the mesh for the Fermi surface wasn't checked. With an eighth of the points on the mesh for the Fermi surface, the resistivity comes out 1% lower, and changes by up to 2% along single directions, and the wire's differs by under 1%. The full mesh's density of states is within 3% of the converged one. The phonons' own mesh wasn't refined. The phonons were calculated directly at none of the wavevectors that would double the primitive cell, so an instability there could be missed."]}, "run_times": {"this_property": ["r²SCAN single point (18 atoms, 50 k-points): 15 s on 4 vCPUs (Intel Xeon).", "r²SCAN single point (18 atoms, 400 k-points): 11 s on 16 vCPUs (AMD EPYC).", "r²SCAN relaxation (18 atoms, 147 k-points, 2 steps): 9 s on 16 vCPUs (AMD EPYC).", "r²SCAN DFPT electron–phonon coupling with its ground state, Boltzmann resistivity and Eliashberg equations (18 atoms, 243 k-points, 9-point q-mesh, 4,608-point fine k- and q-mesh): 44 min on 60 vCPUs (Intel Xeon).", "Together these used 44 vCPU-hours."]}}